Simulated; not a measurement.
{"formula": "AgZn2GaSe4", "space_group": "I-42m", "property": "barrier to an ion's migration", "of": {"ion": "Ag", "charge": 1, "mechanism": "interstitial", "path": "the easiest that leads in all three directions"}, "method": {"name": "r²SCAN in a supercell, on paths from nudged elastic bands in the learned potential PET-MAD", "program": "The DFT code, with UPET 0.3.1 and ASE 3.30 for the paths", "known_error": "For insulators' own interstitials we have compared only four barriers with measurements, and plain r²SCAN was 0.2 to 0.4 eV too low for F in three fluorites, and 0.06 for Ag in AgBr."}, "notes": ["The barrier is the least energy, above the lowest form of one isolated interstitial, at which the hops that were found join into one network in three directions. The energy to make the interstitial, its binding to other defects, and zero-point motion are left out.", "The supercell has 64 atoms and repeats every 11.6 Å, with the crystal's lattice held. The interstitial is made by adding Ag⁺, against a uniform background charge, so no polaron goes with it.", "The potential's own figures, the hops' lengths, the neighbours at the saddle and the size corrections come from structures that the learned potential PET-MAD relaxed and DFT didn't. The potential was trained on r²SCAN, and has no notion of charge.", "Each energy has its own size correction, for the strain between the defect and its periodic copies, which the potential finds in a cell of 320 atoms.", "The search follows a limited number of forms and hops, and can miss a lower path.", "Fixed settings of the search for hops, unless a run says otherwise: BFGS relaxes the defect's forms to 0.015 eV/Å or for 150 steps, whichever comes first. Each hop is first relaxed halfway along, in up to 5 of the roomiest ways past the atoms in between. Only hops that may bear on a barrier, and a few more, get a band, by one of those ways. Another way gets one only if its middle lies below that band's top, so a lower way can be missed. A band starts with 5 to 9 images between its ends, and has springs of 1 eV/Å² and the improved tangent. FIRE moves it to 0.3 eV/Å or for 25 steps, and then, with its top image climbing and looser limits for the others, to 0.04 eV/Å or for 80 steps. A band that passes a resting place is split there. A top image that hasn't settled is then moved on its own, by BFGS. A hop is given up if its ends relax to other places, if over 0.12 eV/Å is left on its top image, or if an atom jumps over 2.2 Å between images. In a larger cell BFGS relaxes each form and saddle to 0.01 eV/Å or for 110 steps, with a saddle kept from moving along its unstable mode, or along its band if none is found. It counts as lost there if its fastest atom's distance to one of its 4 nearest neighbours changes by over 0.3 Å. Any band still running 120 minutes into the search is stopped, and so is any relaxation at 180 minutes.", "Fixed settings of the denser bands in PET-MAD: up to 12 hops that still have no saddle, and may decide the easiest path or the barrier that was asked for, get such bands from two starts, and keep the lower. Those have 7 to 35 images between their ends, whatever number the run has set, and springs of 5 eV/Å². FIRE moves them whole for up to 250 steps, and only then do their top images climb, by BFGS. They are given up 220 minutes into the search, and in this potential the search's other two limits on time are 180 minutes longer than usual.", "Fixed settings of DFT's correction of a hop: it takes up to 10 quasi-Newton steps, which start from the potential's force constants and move no atom over 0.2 Å. They end once the next is predicted to change the energy by under 0.02 eV, or 0.06 after the last that is allowed, and that change is added. A saddle whose first forces reach 0.15 eV/Å (rms) is also tested by a step off it, if any step is left.", "The remaining notes are on the crystal's structure and ground state.", "r²SCAN puts Cu's and Ag's filled d levels too high, so such a compound's gap is typically 0.6 to 1.1 eV too narrow, and can close."], "caution": "Some of these results are doubtful; see the notes after them.", "structure": {"cell": {"a": 5.823, "c": 11.212}, "sites": [["Ag", "2a", 0, 0, 0], ["Zn", "4d", 0, 0.5, 0.25], ["Ga", "2b", 0, 0, 0.5], ["Se", "8i", 0.2346, 0.2346, 0.3707]], "relaxed_in": "r²SCAN", "starting_structure": "a calculated one from the Materials Project"}, "values": {"barrier_in_all_three_directions_eV": 0.45, "hops_calculated_in_DFT": [{"between": "form B and form D", "length_Å": 2.8, "direction": "along ⟨221⟩", "saddle_above_the_lowest_form_eV": 0.45}], "energy_above_the_lowest_form_eV": {"form B": 0.0, "form A": 0.03, "form C": 0.1, "form D": 0.11}, "neighbours_of_the_moving_ion": {"at_the_limiting_saddle": "3 Se at 2.49 to 2.70 Å and 2 Zn at 2.61 to 2.73 Å", "nearest_other_atom_there": "Ga at 2.81 Å", "nearest_Se_there_had_they_not_moved": "2.14 to 2.63 Å"}, "size_correction_in_the_barrier_eV": -0.03, "by_the_learned_potential_alone": {"barrier_in_all_three_directions_eV": 0.47, "energies_along_the_limiting_hop_without_size_correction_eV": [0.04, 0.2, 0.35, 0.5, 0.44, 0.29, 0.15], "limiting_hop_bows_by_Å": 0.3}}, "ground_state": {"method": "r²SCAN", "program": "dft", "energy_above_hull_meV_per_atom": 9, "magnetic_order": "none"}, "notes_on_the_results": {"notes": ["As the potential relaxes it, without DFT, the interstitial can rest in several forms. Form A is at (0.00, 0.50, 0.50), with 4 Se at 2.66 Å, 2 Zn at 2.89 Å, 2 Ga at 3.04 Å and 2 Ag at 2.85 Å. Form B, which is 0.04 eV higher, is at (0.22, 0.22, 0.13), with 2 Zn at 2.66 Å, 6 Se at 2.79 to 3.02 Å, 1 Ga at 2.82 Å and 1 Ag at 2.66 Å. Form C, which is 0.12 eV higher, is a pair of Ag atoms 2.71 Å apart, in place of one on a site of Ag. Form D, which is 0.14 eV higher, is at (0.50, 0.50, 0.27), with 4 Se at 2.60 to 2.66 Å, 4 Zn at 2.97 to 3.01 Å, 1 Ga at 3.18 Å and 1 Ag at 2.72 Å.", "The potential's figures are counted from its own lowest form, which it puts 0.04 eV below the one that is lowest in r²SCAN.", "For the lowest interstitial, the limiting saddle and the other forms, DFT's energy is that of a structure which the potential relaxed and DFT didn't, since DFT's forces on it were already small. The path also needs 2 other kinds of hop, with lower saddles, which this calculation left to the potential.", "On the potential's interstitial and saddle, r²SCAN found forces of 0.04 eV/Å (rms), for which the change from relaxing, under 0.02 eV, was only estimated.", "Of 18 candidate hops, the potential has a finished band for 13. The search dropped 4 of the 18 beforehand, for lying over about 5 eV halfway or for sliding to another resting place. With no correction for the cell's size, it has the limiting hop's top at 0.50 eV. The lowest hops that this calculation left to the potential are one from form B to form B, in which 2 atoms move together, by 2.34 and 2.34 Å, with its top at 0.16 eV; one from form B to form D, in which 2 atoms move together, by 2.55 and 2.34 Å, at 0.17 eV; one from form B to form D, of 2.17 Å, at 0.18 eV. Those with no finished band include one from form B to form C, of 1.40 Å, whose roughly relaxed middle lies at 0.08 eV (though its saddle is probably over 0.11).", "The easiest path, which crosses the crystal in the ab plane, takes 0.20 eV, by a calculation that rests partly on structures which only the potential relaxed.", "In the supercell the potential has 0.19 eV for the saddle that limits its own easiest path, and on the same structures, with no atom moved, a second potential, PET-OMat, has 0.20 eV.", "The remaining notes are on the crystal's structure and ground state.", "Learned potentials relaxed some other structures of this formula and put them higher, and DFT didn't calculate them, so one may still be lower."]}, "run_times": {"this_property": ["The learned potential PET-MAD, relaxations and nudged elastic bands for an interstitial's hops, then single points of the smaller cell in PET-OMat (65 atoms, at least 13 paths, minima and saddles relaxed again with 321 atoms): 21 min on 16 vCPUs (AMD EPYC).", "The learned potential PET-MAD, finite-difference Hessian to precondition DFT's steps, 5 runs (65 atoms): 34 to 53 s each on 4 vCPUs (Intel Xeon), summing to 3.4 min.", "r²SCAN single point, 5 runs (65 atoms, 1 k-point, charged cell): 40 to 57 s each on 4 vCPUs (AMD EPYC), summing to 3.7 min.", "Together these used 6.0 vCPU-hours."]}}